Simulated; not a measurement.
{"formula": "KGe3As3", "space_group": "Pnma", "property": "electric field gradients and quadrupole couplings", "method": {"name": "r²SCAN+rVV10", "program": "dft", "known_error": "In our tests on 74 crystals, 83 quadrupole couplings of various elements lay typically 10% from the measured ones, and within 25% four times in five, though small ones can be far off."}, "notes": ["The gradients are for atoms at rest. Vzz is the tensor's principal value of largest size. A coupling is the size of eQVzz/h, for the isotope's tabulated quadrupole moment Q (Stone, IAEA, INDC(NDS)-0833, 2021). A site's number counts its element's sites in the structure's order."], "caution": "Some of these results are doubtful; see the notes after them.", "structure": {"cell": {"a": 9.875, "b": 3.817, "c": 18.816}, "sites": [["K", "4c", 0.2367, 0.25, 0.0467], ["Ge", "4c", 0.0075, 0.25, 0.6305], ["Ge", "4c", 0.3267, 0.25, 0.3451], ["Ge", "4c", 0.3984, 0.25, 0.7457], ["As", "4c", 0.0231, 0.25, 0.8688], ["As", "4c", 0.1286, 0.25, 0.4203], ["As", "4c", 0.256, 0.25, 0.2221]], "relaxed_in": "r²SCAN+rVV10", "starting_structure": "a calculated one from the Materials Project"}, "values": {"sites": {"K": {"Vzz_1e21_V_per_m2": -1.22, "asymmetry": 0.2, "isotope": "39K", "quadrupole_coupling_size_MHz": 1.78, "highest_NQR_line_MHz": 0.897}, "Ge1": {"Vzz_1e21_V_per_m2": -9.61, "asymmetry": 0.19, "isotope": "73Ge", "quadrupole_coupling_size_MHz": 45.6, "highest_NQR_line_MHz": 7.57}, "Ge2": {"Vzz_1e21_V_per_m2": -3.09, "asymmetry": 0.87, "isotope": "73Ge", "quadrupole_coupling_size_MHz": 14.7, "highest_NQR_line_MHz": 2.29}, "Ge3": {"Vzz_1e21_V_per_m2": -5.68, "asymmetry": 0.64, "isotope": "73Ge", "quadrupole_coupling_size_MHz": 26.9, "highest_NQR_line_MHz": 4.34}, "As1": {"Vzz_1e21_V_per_m2": -11.0, "asymmetry": 0.2, "Vzz_axis": "at 61° to its shortest bond (to Ge)", "isotope": "75As", "quadrupole_coupling_size_MHz": 82.6, "highest_NQR_line_MHz": 41.6}, "As2": {"Vzz_1e21_V_per_m2": 14.8, "asymmetry": 0.81, "Vzz_axis": "at 16° to its shortest bond (to Ge)", "isotope": "75As", "quadrupole_coupling_size_MHz": 111, "highest_NQR_line_MHz": 61.3}, "As3": {"Vzz_1e21_V_per_m2": -7.11, "asymmetry": 0.11, "Vzz_axis": "at 55° to its shortest bond (to Ge)", "isotope": "75As", "quadrupole_coupling_size_MHz": 53.4, "highest_NQR_line_MHz": 26.8}}}, "ground_state": {"method": "r²SCAN+rVV10", "program": "dft", "energy_above_hull_meV_per_atom": 13, "magnetic_order": "none"}, "notes_on_the_results": {"notes": ["By Löwdin's projections, As1's p orbital along the axis of Vzz holds 1.41 electrons, and the two across it 1.11 each on average; As2's p orbital along the axis of Vzz holds 1.04 electrons, and the two across it 1.30 each on average; As3's p orbital along the axis of Vzz holds 1.28 electrons, and the two across it 1.10 each on average. These counts move charge from anions to cations, so they compare only between sites with like neighbours, and to about 0.03 electron. In our tests such counts followed large changes of a gradient, but not always those of about 10%.", "Where the asymmetry is near 1, Vzz's sign and axis say little.", "The remaining notes are on the crystal's structure and ground state.", "The crystal lies 13 meV per atom above another structure of this formula, one built by analogy with a form of KSi₃As₃, in space group Pbam.", "At its size, the gap in r²SCAN+rVV10 is typically 20 to 40% too narrow, by our tests, and can be under half the real one."]}, "run_times": {"this_property": ["r²SCAN+rVV10 single point with electric field gradients (28 atoms, 72 k-points): 23 s on 16 vCPUs (AMD EPYC).", "r²SCAN+rVV10 single point (28 atoms, 72 k-points): 43 s on 16 vCPUs (AMD EPYC).", "Together these used 18 vCPU-minutes."]}}